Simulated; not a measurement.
{"formula": "HgCd3Te4", "space_group": "I-42m", "property": "point defect", "of": {"defect": "interstitial H"}, "method": {"name": "HSE06 supercell at one k-point, with the atoms held where r²SCAN+rVV10 left them after a search in PBEsol, and corrected for its size", "program": "VASP 6.6.1, with our DFT code for the band gap and the permittivities, and pydefect 0.10.1 for the correction", "known_error": "Hydrogen's levels were 0.09 eV from measured ones on average in eight semiconductors."}, "notes": ["Charges from +1 to −1 were calculated, in a supercell of 48 atoms whose images lie 12.2 Å apart. There, at one mean-value k-point, away from Γ, VASP relaxed ten defect structures with PBEsol, and then, with r²SCAN+rVV10, the best at each charge that the defect held. A relaxation stops, often at its first step in the second functional, once it is predicted to gain under 4 meV more in the first or 8 meV in the second, and that gain is counted. One that runs out of steps may have up to 50 meV left. The size correction (after Kumagai and Oba) uses a static permittivity of 12.9.", "Only its likeliest places were calculated, so a lower one may have been missed. Only the nearest neighbours are listed, so longer bonds may be left out.", "A shallow level's depth isn't the hybrid's own, since the model takes its mass and permittivity from the study in r²SCAN.", "The remaining notes are on the crystal's structure and ground state.", "Without spin–orbit coupling, a narrow gap in r²SCAN+rVV10 of a compound of Sb, Te, Hg or Tl can be too wide as well as too narrow.", "With spin–orbit coupling a gap in r²SCAN+rVV10 is usually too narrow, so it needn't be nearer the real one than the gap without."], "caution": "Some of these results are doubtful; see the notes after them.", "structure": {"cell": {"a": 6.518, "c": 13.042}, "sites": [["Hg", "2a", 0, 0, 0], ["Cd", "2b", 0, 0, 0.5], ["Cd", "4d", 0, 0.5, 0.25], ["Te", "8i", 0.2494, 0.2494, 0.3747]], "relaxed_in": "r²SCAN+rVV10", "starting_structure": "a calculated one from the Alexandria database"}, "values": {"host_band_gap_eV": 1.15, "stable_charges": [1, 0], "transition_levels": [{"charges": "+1/0", "above_valence_band_eV": 1.15, "below_conduction_band_eV": 0.0, "kind": "shallow donor"}]}, "ground_state": {"method": "r²SCAN+rVV10", "program": "our DFT code", "energy_above_hull_meV_per_atom": 3, "magnetic_order": "none"}, "notes_on_the_results": {"notes": ["VASP then ran HSE06 on three of the defect's structures and on the perfect cell, with the atoms held. Those are the states that were stable in r²SCAN or might become so, and the hybrid hasn't tested any other charge. The valence-band top is the perfect cell's highest level, moved by r²SCAN's step from its k-point to the true top, and the gap of 1.1 eV is HSE06's by our DFT code. These values leave out spin–orbit coupling, which narrows the ground state's gap by 0.25 eV.", "As the Fermi level rises through the gap, the defect's charge goes from +1 to 0. (+1/0) is shallow: no deeper state of its electron was found, and a hydrogen-like model with a calculated band mass of 0.086 free-electron masses binds it by under 0.01 eV. No negative state was found to be stable in the gap (though the crossing (+1/−1) lies only 0.09 eV inside the conduction band).", "Counting from the valence-band top, the study from r²SCAN+rVV10's energies, in the same gap, has (+1/−1) at 1.04 eV.", "At a charge of +1, it has 1 Te at 1.69 Å.", "Another form of this crystal is 1 meV per atom lower, so this one may be unstable to a distortion that this supercell can't hold."]}, "run_times": {"this_property": ["Our DFT code, r²SCAN single point, 2 runs (8 atoms): 5 s (32 k-points) and 15 s (147 k-points) on 4 vCPUs (Intel Xeon 6975P-C).", "Our DFT code, r²SCAN single point with band energies, 3 runs (8 atoms, 75 k-points): from 7 s (bands at 4 k-points) to 22 s (bands at 61 k-points) on 4 vCPUs (AMD EPYC), summing to 49 s.", "Our DFT code, HSE06 single point (8 atoms, 75 k-points): 80 s on 16 vCPUs (Intel Xeon).", "Our DFT code, r²SCAN DFPT Γ-point phonons, permittivity and Born charges with their ground state (8 atoms, 147 k-points, further k-points of its own for the field's response): 69 s on 16 vCPUs (AMD EPYC).", "pydefect, finite-size charge corrections, 16 runs: 1 to 3 s each on 4 vCPUs (AMD EPYC), summing to 30 s.", "Its runs, timed or not, include those on the perfect crystal, and the semilocal search for the defect's structures."]}}